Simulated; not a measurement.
{"formula": "Sn2GeS4", "space_group": "P2_1/c", "property": "Mössbauer parameters", "of": {"nucleus": "119Sn"}, "method": {"name": "r²SCAN+rVV10", "program": "dft", "known_error": "In our tests its isomer shifts missed 27 measured ones by 0.12 mm/s on average, and its splittings were typically a quarter off, and too large for tin(II)."}, "notes": ["The parameters are for atoms at rest. Velocities are for the γ ray of 23.87 keV. The splitting has the sign of eQVzz, for the excited level's tabulated quadrupole moment Q of −132 mb (Stone, IAEA, INDC(NDS)-0833, 2021). A site's number counts its element's sites in the structure's order.", "The isomer shift is against CaSnO₃ or SnO₂, from the density at the nucleus by a straight line that is fitted to the measured shifts of 27 sites. How well it ranks similar crystals hasn't been tested.", "Spin–orbit coupling is left out, which can move the gradients at and beside Sn. In our tests it moved some heavy elements' by next to nothing, and Bi's in Bi₂Se₃ by over half.", "The remaining notes are on the crystal's structure and ground state.", "The gap in r²SCAN+rVV10 is typically 20 to 30% too narrow, by our tests."], "structure": {"cell": {"a": 8.318, "b": 8.289, "c": 11.456, "beta": 117.79}, "sites": [["Sn", "4e", -0.0096, 0.2375, 0.1014], ["Sn", "4e", 0.4488, 0.6538, 0.6984], ["Ge", "4e", 0.2966, 0.216, 0.477], ["S", "4e", 0.0544, 0.1288, 0.9095], ["S", "4e", 0.248, 0.0331, 0.6008], ["S", "4e", 0.3046, 0.1191, 0.298], ["S", "4e", 0.4406, 0.6756, 0.3909]], "relaxed_in": "r²SCAN+rVV10", "starting_structure": "a guess, made by putting other elements into another crystal's structure, and relaxing or resizing it with learned potentials"}, "values": {"sites": {"Sn1": {"isomer_shift_mm_per_s": 3.66, "quadrupole_splitting_mm_per_s": 1.11, "Vzz_1e21_V_per_m2": -12.3, "asymmetry": 0.73, "Vzz_axis": "at 34° to its shortest bond (to S)"}, "Sn2": {"isomer_shift_mm_per_s": 3.5, "quadrupole_splitting_mm_per_s": 1.26, "Vzz_1e21_V_per_m2": -14.7, "asymmetry": 0.44, "Vzz_axis": "at 40° to its shortest bond (to S)"}}, "mean_isomer_shift_mm_per_s": 3.58}, "ground_state": {"method": "r²SCAN+rVV10", "program": "dft", "energy_above_hull_meV_per_atom": 22, "magnetic_order": "none"}, "notes_on_the_results": {"notes": ["By Löwdin's projections, Sn1's valence shell holds 1.88 s and 1.60 p electrons, of which the p orbital along the axis of Vzz holds 0.62 electrons, and the two across it 0.49 each on average; Sn2's valence shell holds 1.83 s and 1.66 p electrons, of which the p orbital along the axis of Vzz holds 0.65 electrons, and the two across it 0.50 each on average. These counts move charge from anions to cations, so they compare only between sites with like neighbours, and to about 0.03 electron. In our tests an imbalance of under 0.2 electron followed the gradient poorly. In a few test crystals an s electron was worth about +3.6 mm/s of shift, and a p electron −0.4."]}, "run_times": {"this_property": ["r²SCAN+rVV10 single point with electric field gradients (28 atoms, 60 k-points): 19 s on 16 vCPUs (AMD EPYC).", "r²SCAN+rVV10 single point (28 atoms, 60 k-points): 30 s on 16 vCPUs (AMD EPYC).", "Together these used 13 vCPU-minutes."]}}